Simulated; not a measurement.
{"formula": "Ga2O3", "space_group": "C2/m", "property": "point defect", "of": {"defect": "interstitial Mn"}, "method": {"name": "r²SCAN supercell at one k-point, searched from several starting structures in PBEsol, corrected for its size, and set against HSE06's band edges", "program": "VASP 6.6.1, with our DFT code for the band edges and the permittivity, and pydefect 0.10.1 for the correction", "known_error": "Twenty-nine levels of Ti to Cu, nearly all in tetrahedral semiconductors, were 0.2 eV from measured ones on average, but both in gaps of over 3.5 eV were 0.8 too high; formation energies were 0.5 eV off for Schottky and Frenkel pairs, nearly all in halides, and a like calculation of neutral oxygen vacancies was 0.8 eV off."}, "notes": ["Charges from +7 to +1 were calculated, in a supercell of 80 atoms whose images lie 9.5 Å apart. There, at one mean-value k-point, away from Γ, VASP relaxed 76 defect structures with PBEsol, and then, with r²SCAN, the best at each charge that the defect held. A relaxation stops, often at its first step in the second functional, once it is predicted to gain under 4 meV more in the first or 8 meV in the second, and that gain is counted. One that runs out of steps may have up to 50 meV left. The size correction (after Kumagai and Oba) uses a static permittivity of 10.0 to 12.4 by axis.", "Only its likeliest places were calculated, so a lower one may have been missed. Only the nearest neighbours are listed, so longer bonds may be left out.", "The remaining notes are on the crystal's structure and ground state.", "The gap in r²SCAN is typically 20 to 30% too narrow, by our tests."], "caution": "Some of these results are doubtful; see the notes after them.", "structure": {"cell": {"a": 12.255, "b": 3.039, "c": 5.808, "beta": 103.81}, "sites": [["Ga", "4i", 0.0905, 0, 0.2948], ["Ga", "4i", 0.3413, 0, 0.1855], ["O", "4i", 0.1642, 0, 0.6092], ["O", "4i", 0.1733, 0, 0.0635], ["O", "4i", 0.4963, 0, 0.7562]], "relaxed_in": "r²SCAN", "starting_structure": "a measured one from the Crystallography Open Database"}, "values": {"stable_charges": null, "transition_levels": null, "formation_energy_with_fermi_level_at_valence_band_top_eV": null, "formation_energy_with_fermi_level_in_mid_gap_eV": null}, "ground_state": {"method": "r²SCAN", "program": "our DFT code", "energy_above_hull_meV_per_atom": 0, "magnetic_order": "none"}, "notes_on_the_results": {"notes": ["The band edges are HSE06's, by our DFT code, 4.2 eV apart. Aligned by the mean electrostatic potential, HSE06's valence-band top lies 0.85 eV below r²SCAN's, and its conduction-band bottom 0.33 eV above r²SCAN's, whose gap is 3.00 eV with the supercell's settings. Unless it is said below, a deep level stays put while those edges move, so its depth changes by that edge's shift.", "The defect's levels aren't settled, since at a charge of +2 a run didn't finish or didn't settle.", "The study goes on without counting those runs of the defect, so none of the numbers below is settled. As the Fermi level rises through the gap, the defect's charge goes from +4 to +3, then +1, then 0. (+4/+3) lies 1.56 eV above the valence-band top and 2.62 eV below the conduction-band bottom. (+3/+1) isn't settled: at a charge of +2, a state that holds its electron may be missing. Whatever that state's energy, the charges +3 and +1 cross 2.82 eV above the valence-band top and 1.36 eV below the conduction-band bottom. The charge of +1 may not be stable at all, since the state at a charge of +2 may lie lower. (+1/0) isn't settled: at a charge of 0, a further electron may well be held like the one before it, but this method can't show by how much. It isn't known whether the defect can turn negative.", "At a charge of +3, with four unpaired electrons and 93% of the atoms' spin on one Mn, it has 6 O at 1.86 to 2.18 Å, and one Ga atom has moved 1.6 Å away from it. At a charge of +4, with three unpaired electrons and 93% of the atoms' spin on one Mn, it has 6 O at 1.83 to 2.03 Å, and one Ga atom has moved 1.5 Å away from it. At a charge of +1, with four unpaired electrons and 88% of the atoms' spin on one Mn, it has 4 O at 1.90 to 2.15 Å and 1 Ga at 2.30 Å, and one Ga atom has moved 0.8 Å away from it.", "Formation energy, not settled: 0.93 eV with the Fermi level in mid-gap (−6.89 eV at the valence-band top and 4.44 eV or less at the conduction-band bottom), under the conditions of growth that favour the defect most, with a chemical potential, counted from the element at 0 K, of −0.71 eV for Mn, in equilibrium with solid GaO from our own calculations and solid MnGa₂O₄ (structure by analogy). Where the energy is below zero, the defect would form until it had moved the Fermi level.", "At a charge of +4 the defect can capture an electron from the conduction-band bottom, which frees 2.62 eV. Its luminescence isn't settled, since its levels aren't, so these numbers are only for information. The atoms then move, by 2.8 amu^½ Å in mass-weighted distance, and give 1.30 eV to phonons, so the emission peaks at 1.32 eV. Of that relaxation, 0.29 eV is the correction for the cell's size, mostly for the ions' polarisation beyond it. The motion and its forces are only those within the cell. By the forces that set off that motion, the phonons' mean energy is 66 meV, and so the Huang–Rhys factor is 20. That makes the band 0.69 eV wide at half its height in the cold, and 0.75 eV at 300 K. The two states' parabolas cross 0.34 eV up, which is the classical barrier to capture without light. Any error in HSE06's gap passes into these energies.", "At a charge of +2 at least one starting structure didn't settle, or rearranged the whole cell, and is left out. Where Mn has a partly filled d or f shell, its levels are less sure, since r²SCAN misplaces such a shell.", "These further numbers aren't settled. By r²SCAN's own states, at +7, +6, +5, +4, +3, +2 and +1, (+3/+2) lies 0.34 eV inside the conduction band. A carrier in a wide orbital is counted from its band edge there, and moves with it from r²SCAN to HSE06. The energy of so spread an electron depends on the cell. At its one k-point, the perfect crystal's lowest empty level lies 0.86 eV above the conduction-band bottom.", "No functional gave this defect settled charges or levels, so there are none to compare.", "Across a series of dopants between the atoms in this crystal, r²SCAN, HSE06 and DD-RSH-CAM mostly agree on the trend of the levels that all three give as values. Among 9 dopants, 30 pairs of those levels have the same charges and lie at least 5% of the gap apart in some functional, and all three put 28 of these pairs in the same order. That leaves out any level that one of them doesn't settle, on which they may agree less. On whether a dopant can turn positive, negative, both or neither anywhere in the gap, they agree for 9 of the 9 whose stable charges all three give."]}, "run_times": {"this_property": ["Our DFT code, r²SCAN single point (10 atoms, 96 k-points): 14 s on 4 vCPUs (Intel Xeon).", "Our DFT code, HSE06 single point with band energies (10 atoms, 72 k-points, bands at 5 k-points): 32 s on 16 vCPUs (Intel Xeon).", "Our DFT code, r²SCAN single point with band energies (10 atoms, 200 k-points, bands at 4 k-points): 5 s on 4 vCPUs (Intel Xeon).", "Our DFT code, r²SCAN DFPT Γ-point phonons, permittivity and Born charges with their ground state (10 atoms, 96 k-points, further k-points of its own for the field's response): 20 s on 16 vCPUs (Intel Xeon).", "pydefect, finite-size charge corrections, 85 runs: 2 to 4 s each on 4 vCPUs, summing to 3.4 min.", "Its runs, timed or not, include those on the perfect crystal, and any on an element, but not those behind its hull of competing phases."]}}